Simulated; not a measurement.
{"property": "hyperfine couplings of a paramagnetic defect, as ESR and ENDOR would see them", "host": "monoclinic HfO₂", "formula": "HfO2", "defect": "Mn on a site of Hf", "symbol": "Mn_Hf", "charge": -2, "spin_S": "5/2", "method": "Every coupling is calculated by DFT, and not measured, in the plane-wave PAW program VASP 6.6.1 (a patched build), with the tensors as in Szász, Hornos, Marsman and Gali (Phys. Rev. B 88, 075202). Each is under its method's name: the screened hybrid HSE06; DD-PBE0, an unscreened hybrid with a share of 1/ε∞ = 0.22 of exact exchange (with ε∞ from r²SCAN in our DFT code); the meta-GGA r²SCAN; or the GGA PBEsol. With less exact exchange a trapped carrier tends to spread further. The cell has 144 sites, on r²SCAN's lattice from our DFT code, with the Γ point alone, a cutoff of 400 eV and the PAW files Hf_sv, Mn_pv and O. The starting structure and the spin came from an earlier search over sites, shapes and spins, in r²SCAN and HSE06 in our DFT code. HSE06 relaxed it at that spin, aiming at forces under 0.05 eV/Å. Each method was then made self-consistent at that one structure and spin, from HSE06's orbitals. The contact term includes VASP's perturbative term for the core's polarisation at Mn and O, which VASP finds with a GGA's potential in every method. It leaves out the frozen core's polarisation at Hf. No quadrupole coupling is given for Hf, as the field gradient there depends too much on the PAW file or on spin–orbit coupling. No zero-field splitting is given, since this method can't give one for spins on heavier atoms or on separate anions. The calculation is scalar-relativistic, with no spin–orbit coupling, and so has no g shift and no orbital term. It has no vibrations either. Nuclear spins, moments and abundances are from EasySpin's table, after Stone (IAEA INDC(NDS)-0658 and 0650).", "lab_check": "For transition-metal guests' own nuclei, the method missed its check against 28 measured couplings: HSE06's median error in a coupling's size was 39%, with 8 within 30%. DD-PBE0's was 39%, r²SCAN's 51% and PBEsol's 48%. Even the 16 d³ and d⁵ ions of V to Fe, which have little orbital moment, were all too small in size in HSE06, by 30 to 57%. The 5 d⁷ and d⁸ ions of Co, Ni and Cu, whose orbital term is left out, were all too large, by 15 to 216%. For nuclei other than transition-metal guests' own, the method passed its check against 73 measured couplings of 45 centres: HSE06's median error in a coupling's size was 7%, with 65 within 30%. DD-PBE0's was 7%, r²SCAN's 10% and PBEsol's 19%. HSE06's median error in 16 measured quadrupole couplings' sizes was 8%, and 58 of 71 centres had the point group of their source's model. Signs weren't checked, and many of the measured values were read from abstracts or from others' tables. Another 8 measured centres have no finished calculation.", "known_error": "In tests in HSE06 on a few centres, the largest coupling of the atom with the most spin changed by up to 7% in a cell twice as large (5 centres, in SiC, AlN, Si₃N₄ and HfO₂), by up to 3% with a higher cutoff and finer grids (9 centres), and by under 1% when relaxed further (10). In the first two of those tests, weaker couplings changed by up to 11% and 6%. All of those were at the Γ point. For five more centres in smaller cells of InGaZnO₄, In₂O₃ and ZnO, three of them at a mean-value point, the higher cutoff and finer grids changed none by over 4%. In narrower gaps the spin reaches further, and the errors are larger: for Se⁺ in Si, in PBEsol, 512 sites on a mesh changed the nearest Si's coupling by about 20%, and a weaker one by over a factor of two. Each PAW file was tested on a few small radicals or free ions, against all-electron X2C in PySCF in the same functional, with the coupling's operator by our own code. Each isotope below has VASP's error in a for the worst test with s-like spin, and for the worst with pure p or d spin, whose a comes from polarisation alone, where there was such a test. Those errors are percentages of the all-electron HSE06 value, and a positive one lies on the side away from zero. With p or d spin, much of r²SCAN's and PBEsol's difference from HSE06 in a is this error in the core's treatment, so b and the atoms' spins compare the functionals more fairly. The field gradients weren't tested in that way. Quadrupole couplings of B, Zn, Ga, Ge and In may be somewhat off. Searching 47 defects again, with three times the random moves, found a state that was over 0.1 eV lower at 5 of their 154 stable charges (3%), all in oxides.", "definitions": "Couplings are for H = S·A·I, with the state's whole spin S, and include the sign of the isotope's magnetic moment. The isotropic part a is the contact term. The axial part b is half of the dipolar principal value of largest size, so an axial tensor has a + 2b along its axis and a − b across it. At g = 2, 28.0 MHz splits a line by 1 mT. Vzz is the electric field gradient's principal value of largest size, and η is |Vxx − Vyy|/|Vzz|. In the methods other than HSE06, b and Vzz are from the principal values whose axes lie nearest to HSE06's. An atom's spin is the net spin, in electrons, of all the space that is nearer to it than to any other atom, so a vacancy's is shared among its neighbours. The parts by angular momentum are those within its PAW sphere, which misses much of a diffuse orbital and can take in some of a neighbour's. Places are in Å from the defect's middle. They and the axes are in the Cartesian frame of the primitive cell below. A small v is a vacancy.", "notes": ["Spin lies in the d shell of Mn. Except in high-spin d⁵ and octahedral d³, the missing orbital term can change its couplings by up to a factor of three, or even their sign."], "structure_in_HSE06": {"in_words": "One Mn lies on a 7-fold site of Hf, with 7 O at 2.09 to 2.44 Å.", "atoms_as_element_x_y_z_spin": ["Mn 0.00 0.00 0.00 4.66", "O 1.77 -1.07 0.31 0.05", "O 1.13 1.62 -0.74 0.05", "O -0.75 -1.48 -1.48 0.04", "O 0.71 0.71 2.00 0.04", "O -1.71 1.21 1.05 0.04", "O -1.21 -1.59 1.23 0.03", "O -1.27 1.16 -1.73 0.03"]}, "spin_on_all_atoms_by_element": {"HSE06": {"Hf": 0.03, "Mn": 4.66, "O": 0.3}, "DD-PBE0": {"Hf": 0.04, "Mn": 4.65, "O": 0.31}, "r²SCAN": {"Hf": 0.05, "Mn": 4.61, "O": 0.34}, "PBEsol": {"Hf": 0.07, "Mn": 4.52, "O": 0.41}}, "isotopes": {"⁵⁵Mn": {"I": "5/2", "γ/2π_MHz/T": 10.529, "Q_barn": 0.33, "natural_abundance_percent": 100.0, "tests_on_radicals": {"with pure d spin": {"all_electron_a_in_HSE06_MHz": -291, "VASP's_error_percent": {"HSE06": -9, "r²SCAN": 13, "PBEsol": 0}}}}, "¹⁷O": {"I": "5/2", "γ/2π_MHz/T": -5.774, "Q_barn": -0.0256, "natural_abundance_percent": 0.038, "tests_on_radicals": {"with s-like spin": {"all_electron_a_in_HSE06_MHz": -275, "VASP's_error_percent": {"HSE06": 3, "r²SCAN": 15, "PBEsol": 6}}, "with pure p spin": {"all_electron_a_in_HSE06_MHz": -58.8, "VASP's_error_percent": {"HSE06": 5, "r²SCAN": 69, "PBEsol": 19}}, "VASP's_error_in_b_in_HSE06_percent": 2}}, "¹⁷⁷Hf": {"I": "7/2", "γ/2π_MHz/T": 1.728, "Q_barn": 3.37, "natural_abundance_percent": 18.6, "tests_on_radicals": {"with pure d spin": "none", "with s-like spin": {"all_electron_a_in_HSE06_MHz": 511, "VASP's_error_percent": {"HSE06": 10, "r²SCAN": 10, "PBEsol": 12}}, "VASP's_error_in_b_in_HSE06_percent": -7}}}, "about_the_shells": "No symmetry was imposed on the runs. The approximate point group has those of the crystal's operations that keep the nearby atoms within 0.07 Å (0.2 Å in a flexible network, if its bonds match), and the main spins and their couplings within 15%, in HSE06 or on a mesh if one was run. Spins and tensors are averaged over it, since the supercell and its k-point often have less symmetry than the defect. Where they split like nuclei by more than that, the group found is too low. A shell is the nuclei of one element that lie about as far from the defect's middle and whose principal values match within about 5% of the largest, by symmetry or by chance. Its values are their mean, and its place, neighbours and axis are those of one of them. Only the defect's own atoms, those with the most spin and the most strongly coupled are given, and none that lies nearly as close to the defect's image in the next cell. The values are for one frozen structure, whose spin can be gathered on fewer atoms than ESR finds. A real centre that hops or tunnels between like distortions shows their average, and one on another of the host's sites may differ.", "approximate_point_group": "C1", "shells": [{"nucleus": "⁵⁵Mn", "count": 1, "role": "the defect's own and the one with the most spin in HSE06", "place_Å": "0.00 0.00 0.00", "neighbours": "7 O at 2.09 to 2.44 Å", "spin_on_each_atom": {"HSE06": 4.66, "DD-PBE0": 4.649, "r²SCAN": 4.612, "PBEsol": 4.522}, "spin_in_its_sphere_in_HSE06": {"s": 0.018, "p": 0.021, "d": 4.544}, "isotropic_a_MHz": {"HSE06": -168, "DD-PBE0": -165, "r²SCAN": -140, "PBEsol": -139}, "core's_part_of_a_in_HSE06_MHz": -239, "axial_b_MHz": {"HSE06": -0.77, "DD-PBE0": -0.77, "r²SCAN": -0.77, "PBEsol": -0.64}, "principal_values_in_HSE06_MHz": [-169, -167, -167], "axis_of_b_in_HSE06": "-0.44 0.10 0.89", "quadrupole_coupling_eQVzz/h_MHz": {"HSE06": 17.0, "DD-PBE0": 16.9, "r²SCAN": 17.2, "PBEsol": 15.9}, "η_in_HSE06": 0.26}, {"nucleus": "¹⁷O", "count": 1, "place_Å": "1.77 -1.07 0.31", "from_the_nearest_atom_with_the_most_spin_Å": 2.09, "neighbours": "2 Hf at 1.96 to 2.05 Å and 1 Mn at 2.09 Å", "spin_on_each_atom": {"HSE06": 0.053, "DD-PBE0": 0.054, "r²SCAN": 0.058, "PBEsol": 0.068}, "spin_in_its_sphere_in_HSE06": {"s": 0.004, "p": 0.023}, "isotropic_a_MHz": {"HSE06": -7.97, "DD-PBE0": -8.04, "r²SCAN": -9.34, "PBEsol": -8.19}, "core's_part_of_a_in_HSE06_MHz": 0.73, "axial_b_MHz": {"HSE06": -1.25, "DD-PBE0": -1.26, "r²SCAN": -1.32, "PBEsol": -1.33}, "principal_values_in_HSE06_MHz": [-10.5, -6.78, -6.66], "axis_of_b_in_HSE06": "0.85 -0.52 0.12", "quadrupole_coupling_eQVzz/h_MHz": {"HSE06": 0.43, "DD-PBE0": 0.41, "r²SCAN": 0.39, "PBEsol": 0.26}, "η_in_HSE06": 0.37}, {"nucleus": "¹⁷O", "count": 1, "place_Å": "1.13 1.62 -0.74", "from_the_nearest_atom_with_the_most_spin_Å": 2.11, "neighbours": "2 Hf at 1.98 to 2.05 Å and 1 Mn at 2.11 Å", "spin_on_each_atom": {"HSE06": 0.049, "DD-PBE0": 0.05, "r²SCAN": 0.054, "PBEsol": 0.063}, "spin_in_its_sphere_in_HSE06": {"s": 0.004, "p": 0.019}, "isotropic_a_MHz": {"HSE06": -7.56, "DD-PBE0": -7.64, "r²SCAN": -8.91, "PBEsol": -7.91}, "core's_part_of_a_in_HSE06_MHz": 0.61, "axial_b_MHz": {"HSE06": -1.03, "DD-PBE0": -1.03, "r²SCAN": -1.06, "PBEsol": -1.05}, "principal_values_in_HSE06_MHz": [-9.62, -6.81, -6.26], "axis_of_b_in_HSE06": "0.55 0.75 -0.36", "quadrupole_coupling_eQVzz/h_MHz": {"HSE06": 0.63, "DD-PBE0": 0.6, "r²SCAN": 0.5, "PBEsol": 0.54}, "η_in_HSE06": 0.92}, {"nucleus": "¹⁷O", "count": 1, "place_Å": "0.71 0.71 2.00", "from_the_nearest_atom_with_the_most_spin_Å": 2.24, "neighbours": "2 Hf at 1.98 to 1.99 Å and 1 Mn at 2.24 Å", "spin_on_each_atom": {"HSE06": 0.043, "DD-PBE0": 0.044, "r²SCAN": 0.047, "PBEsol": 0.056}, "spin_in_its_sphere_in_HSE06": {"s": 0.004, "p": 0.024}, "isotropic_a_MHz": {"HSE06": -6.71, "DD-PBE0": -6.78, "r²SCAN": -7.85, "PBEsol": -7.12}, "core's_part_of_a_in_HSE06_MHz": 0.76, "axial_b_MHz": {"HSE06": -1.36, "DD-PBE0": -1.38, "r²SCAN": -1.45, "PBEsol": -1.49}, "principal_values_in_HSE06_MHz": [-9.44, -5.5, -5.21], "axis_of_b_in_HSE06": "0.31 0.34 0.89", "quadrupole_coupling_eQVzz/h_MHz": {"HSE06": 0.65, "DD-PBE0": 0.63, "r²SCAN": 0.61, "PBEsol": 0.4}, "η_in_HSE06": 0.96}, {"nucleus": "¹⁷O", "count": 2, "place_Å": "-0.75 -1.48 -1.48", "from_the_nearest_atom_with_the_most_spin_Å": 2.22, "neighbours": "3 Hf at 2.10 to 2.19 Å and 1 Mn at 2.22 Å", "spin_on_each_atom": {"HSE06": 0.036, "DD-PBE0": 0.037, "r²SCAN": 0.039, "PBEsol": 0.046}, "spin_in_its_sphere_in_HSE06": {"s": 0.003, "p": 0.014}, "isotropic_a_MHz": {"HSE06": -6.11, "DD-PBE0": -6.19, "r²SCAN": -7.18, "PBEsol": -6.61}, "core's_part_of_a_in_HSE06_MHz": 0.42, "axial_b_MHz": {"HSE06": -0.97, "DD-PBE0": -0.97, "r²SCAN": -0.99, "PBEsol": -0.96}, "principal_values_in_HSE06_MHz": [-8.05, -5.22, -5.07], "axis_of_b_in_HSE06": "0.35 0.66 0.66", "quadrupole_coupling_eQVzz/h_MHz": {"HSE06": -0.63, "DD-PBE0": -0.64, "r²SCAN": -0.67, "PBEsol": -0.69}, "η_in_HSE06": 0.75}, {"nucleus": "¹⁷O", "count": 1, "place_Å": "-1.71 1.21 1.05", "from_the_nearest_atom_with_the_most_spin_Å": 2.34, "neighbours": "3 Hf at 2.08 to 2.20 Å and 1 Mn at 2.34 Å", "spin_on_each_atom": {"HSE06": 0.037, "DD-PBE0": 0.037, "r²SCAN": 0.04, "PBEsol": 0.047}, "spin_in_its_sphere_in_HSE06": {"s": 0.003, "p": 0.018}, "isotropic_a_MHz": {"HSE06": -5.53, "DD-PBE0": -5.6, "r²SCAN": -6.63, "PBEsol": -6.11}, "core's_part_of_a_in_HSE06_MHz": 0.57, "axial_b_MHz": {"HSE06": -1.16, "DD-PBE0": -1.16, "r²SCAN": -1.22, "PBEsol": -1.23}, "principal_values_in_HSE06_MHz": [-7.84, -4.52, -4.22], "axis_of_b_in_HSE06": "0.76 -0.48 -0.44", "quadrupole_coupling_eQVzz/h_MHz": {"HSE06": 0.58, "DD-PBE0": 0.55, "r²SCAN": 0.48, "PBEsol": 0.41}, "η_in_HSE06": 0.42}, {"nucleus": "¹⁷O", "count": 1, "place_Å": "-1.27 1.16 -1.73", "from_the_nearest_atom_with_the_most_spin_Å": 2.44, "neighbours": "3 Hf at 2.09 to 2.15 Å and 1 Mn at 2.44 Å", "spin_on_each_atom": {"HSE06": 0.03, "DD-PBE0": 0.031, "r²SCAN": 0.033, "PBEsol": 0.039}, "spin_in_its_sphere_in_HSE06": {"s": 0.003, "p": 0.016}, "isotropic_a_MHz": {"HSE06": -4.79, "DD-PBE0": -4.86, "r²SCAN": -5.65, "PBEsol": -5.42}, "core's_part_of_a_in_HSE06_MHz": 0.49, "axial_b_MHz": {"HSE06": -1.09, "DD-PBE0": -1.1, "r²SCAN": -1.15, "PBEsol": -1.17}, "principal_values_in_HSE06_MHz": [-6.98, -3.78, -3.61], "axis_of_b_in_HSE06": "0.55 -0.48 0.68", "quadrupole_coupling_eQVzz/h_MHz": {"HSE06": 1.64, "DD-PBE0": 1.61, "r²SCAN": 1.51, "PBEsol": 1.31}, "η_in_HSE06": 0.44}, {"nucleus": "¹⁷⁷Hf", "count": 1, "place_Å": "2.85 -2.53 -0.43", "from_the_nearest_atom_with_the_most_spin_Å": 3.83, "neighbours": "7 O at 1.96 to 2.28 Å", "spin_on_each_atom": {"HSE06": 0.009, "DD-PBE0": 0.009, "r²SCAN": 0.011, "PBEsol": 0.015}, "spin_in_its_sphere_in_HSE06": {"d": 0.009}, "isotropic_a_MHz": {"HSE06": 2.16, "DD-PBE0": 2.27, "r²SCAN": 2.3, "PBEsol": 3.07}, "axial_b_MHz": {"HSE06": 0.11, "DD-PBE0": 0.11, "r²SCAN": 0.12, "PBEsol": 0.15}, "principal_values_in_HSE06_MHz": [2.38, 2.07, 2.04], "axis_of_b_in_HSE06": "-0.67 0.68 0.30"}], "agreement_between_methods": {"about": "Each is against HSE06. The overlap is 1 − Σ|s − s′|/Σ(|s| + |s′|) over all atoms, and is 1 where their spins are the same. The counts and the mean are over the shells above that have a principal value of 5 MHz or more in HSE06, and the mean is of the changes' sizes, in the principal value whose axis lies nearest to that of HSE06's largest. DD-PBE0 has nearly HSE06's share of exact exchange in this host, so their agreement is little test.", "DD-PBE0": {"overlap_of_the_atoms'_spins": 1.0, "shells_with_the_same_sign_of_a": "7 of 7", "same_strongest_shell": true, "mean_change_in_the_largest_principal_value_percent": 1}, "r²SCAN": {"overlap_of_the_atoms'_spins": 0.99, "shells_with_the_same_sign_of_a": "7 of 7", "same_strongest_shell": true, "mean_change_in_the_largest_principal_value_percent": 15}, "PBEsol": {"overlap_of_the_atoms'_spins": 0.97, "shells_with_the_same_sign_of_a": "7 of 7", "same_strongest_shell": true, "mean_change_in_the_largest_principal_value_percent": 8}}, "host_crystal": {"space_group": "P2_1/c", "primitive_cell_Å": ["5.1136 0.0000 -0.0068", "0.0000 5.1816 0.0000", "-0.8647 0.0000 5.2237"], "supercell_matrix": [[-1, 2, -1], [1, 2, 1], [2, -1, -1]], "nearest_image_Å": 12.4}, "run_times": ["a rough start in PBEsol or PBEsol+U, an HSE06 relaxation, and the couplings in HSE06 and then in the three other methods, in VASP (144 atoms): 7,155 s on 16 vCPUs (AMD EPYC)."]}